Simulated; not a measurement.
{"material": "amorphous SiO₂/largely crystalline HfO₂ with an oxide layer of 75% Cs and 25% Pb", "family": "dipole layers between amorphous silica and largely crystalline hafnia", "design": {"dopant": "Cs", "codopant": "Pb", "share": 25}, "added_cations_1e14_per_cm2": {"Cs": 5.44, "Pb": 1.81}, "method": "Learned potentials made this structure. NEP89 quenched the two films, and PET-MAD relaxed them, and then, with every mass set to 25 u, melted the middle of the stack at 5000 K, held it at 3200 K for 4.5 ps, cooled it to 1400 K in 9 ps and then to 100 K, and relaxed it. r²SCAN at 500 eV (PAW, Γ point, dipole correction) then relaxed it for up to 12 steps, towards 0.12 eV/Å. Atoms tagged 0 stayed where the potentials put them, and those tagged 2 moved as one body. The undoped stacks' and crystalline oxides' values were calculated beforehand in the DFT code, with the same PAW files. A threshold shift is the vacuum step of a blank, which is the same stack with a layer of HfO₂, less this stack's.", "check_against_measurements": "This method missed its check: for six elements, differences between mean shifts were 0.32 V off, where 0.25 was allowed and predicting no change gives 0.44. That supports a large change's direction, and not its size. The other quantities are unchecked. No measured shift was compared for Cs. No measured shift was compared for Pb.", "limits": "There is no silicon channel, gate metal or fixed charge, and the layer was put at the interface by hand. The potentials have no explicit long-range electrostatics. PET-MAD's energies favour large dipoles more than r²SCAN's do, so it probably exaggerates differences between layers. The slab's free faces can set its gap. The melt's height is fixed by an assumed volume for each oxide, which the added thickness mostly repeats.", "note": "This is one small glass. Its step scatters from glass to glass by 0.6 to 1.2 V, depending on the layer, so only the mean of many is a prediction. A state's shares are as the DFT code divides it among the atoms, and another division would give other shares.", "zero_of_the_shifts": "The blank only adds HfO₂ to HfO₂, which should shift nothing, yet its vacuum step lies 0.26 ± 0.05 V from that of the stack with no layer, for an unknown cause. So the zero of these shifts is unsure by about that much, and those from the blank were mostly more negative than the measured ones.", "threshold_shift_of_all_cells_V": {"mean": -2.036, "standard_error": 0.105, "cells": 127, "mean_from_the_stack_with_no_layer": -1.767}, "r2SCAN": {"vacuum_step_hafnia_less_silica_eV": 2.31, "slab_gap_eV": 1.967, "highest_filled_state_shares": {"Si": 0.0, "O": 0.95, "Hf": 0.05, "Cs": 0.0, "Pb": 0.0}, "lowest_empty_state_shares": {"Si": 0.33, "O": 0.65, "Hf": 0.0, "Cs": 0.02, "Pb": 0.0}, "threshold_shift_V": -3.551, "largest_force_left_eV_per_angstrom": 0.152, "dopants": {"Cs": {"effective_coordination_number": 5.1, "oxygen_bond_angstrom": 3.088, "share_of_its_oxygens_on_Si": 0.73, "share_of_its_oxygens_on_Hf": 0.35}, "Pb": {"effective_coordination_number": 2.96, "oxygen_bond_angstrom": 2.209, "share_of_its_oxygens_on_Si": 0.4, "share_of_its_oxygens_on_Hf": 0.6}}, "Si_O_Si_bridges": 44, "oxygens_on_one_Si": 8, "O_O_bonds": 0}, "structure_from_the_learned_potentials": {"cell_angstrom": [10.5, 10.5, 30.0], "elements": "Si Si O O O O Si Si O Si Si Si O O Si O O O O O Si Si Si O Si Si O O Si Si O Si O O O O O Si Si O O O O O O O O O O O Si O Si O O O Si O O O Si O O O O O O O O Si Si O O O O O Hf Hf Hf O O O Hf O O O O O Hf O Hf O Hf O O O O Hf O O Hf O Hf Hf Hf O O Hf Hf O Hf O O O O O Hf O O O O O Hf Hf Hf O Hf O Hf O O O O O O Hf O O O O O Hf O Hf O Cs Pb O O Cs Cs Cs Cs O Cs Pb O", "tags": "1110111010001000001010101001111100010000111001100100101001011110011001011121111112121222212121211222122211121122221211122121211222111122222211211111111111111", "positions_angstrom": [[1.626, 0.063, 12.26], [7.805, 1.301, 9.067], [2.012, 5.727, 9.487], [2.651, 1.291, 7.113], [2.033, 9.834, 13.567], [8.85, 7.283, 12.406], [5.162, 6.726, 11.246], [8.625, 1.405, 6.004], [8.188, 3.698, 14.255], [2.862, 2.906, 7.044], [1.826, 6.92, 8.396], [10.411, 3.842, 5.954], [4.085, 6.082, 12.282], [6.499, 3.457, 7.277], [7.624, 4.631, 7.321], [4.256, 3.054, 6.122], [7.015, 5.874, 6.497], [8.949, 10.359, 5.581], [6.196, 7.664, 12.062], [7.37, 8.236, 5.455], [8.977, 0.403, 11.723], [3.783, 0.12, 7.151], [2.534, 4.222, 9.826], [3.461, 9.398, 6.12], [7.753, 8.084, 11.665], [7.291, 8.768, 8.662], [8.755, 1.414, 7.647], [8.477, 1.599, 12.692], [1.234, 3.184, 12.072], [7.1, 4.259, 10.177], [7.887, 9.734, 11.921], [3.798, 4.451, 12.461], [2.096, 7.242, 5.25], [6.136, 8.044, 7.772], [7.091, 1.838, 5.518], [10.18, 4.252, 16.57], [9.135, 4.276, 6.867], [0.604, 6.722, 5.738], [6.324, 7.329, 6.308], [3.176, 3.6, 8.502], [1.832, 1.694, 12.302], [0.021, 10.385, 11.835], [6.937, 2.597, 9.631], [7.843, 4.937, 8.885], [9.776, 2.42, 5.372], [7.645, 7.998, 10.004], [1.799, 8.263, 9.31], [1.421, 3.504, 6.537], [3.222, 7.095, 7.573], [10.255, 3.439, 12.597], [3.409, 7.758, 6.095], [8.639, 8.682, 7.702], [8.647, 3.254, 12.808], [4.869, 7.239, 5.586], [4.267, 7.851, 10.327], [10.0, 7.893, 5.473], [8.78, 8.806, 6.054], [2.607, 10.002, 10.984], [7.026, 10.352, 8.909], [7.914, 4.008, 11.544], [1.013, 4.203, 17.467], [5.949, 5.441, 10.502], [1.249, 3.43, 10.435], [5.224, 0.85, 6.926], [3.758, 9.966, 8.612], [4.722, 3.643, 13.401], [3.741, 3.997, 10.864], [0.204, 5.249, 5.117], [0.657, 6.54, 7.355], [3.208, 8.999, 9.846], [5.748, 2.313, 6.405], [8.922, 1.031, 10.208], [3.262, 4.194, 19.299], [6.217, 2.429, 21.146], [7.926, 2.455, 24.878], [0.875, 0.604, 19.255], [7.434, 5.942, 19.7], [4.736, 4.199, 20.736], [4.832, 7.734, 20.721], [3.397, 7.808, 19.152], [3.685, 9.471, 21.077], [2.676, 5.96, 24.871], [10.056, 7.678, 20.712], [10.367, 2.458, 24.82], [3.353, 0.628, 19.129], [7.928, 5.954, 24.873], [2.669, 9.459, 24.875], [10.321, 7.711, 22.864], [9.072, 7.707, 24.45], [8.568, 4.274, 19.225], [6.485, 9.455, 23.35], [0.971, 2.484, 21.15], [9.073, 0.704, 24.452], [0.981, 5.937, 21.106], [7.598, 4.202, 23.061], [8.567, 0.738, 19.252], [8.979, 9.398, 20.878], [3.819, 0.706, 24.45], [5.071, 0.705, 22.866], [7.601, 0.703, 23.064], [2.208, 2.37, 19.478], [5.072, 7.704, 22.864], [3.819, 7.708, 24.447], [3.822, 4.207, 24.452], [9.984, 0.703, 20.72], [6.231, 9.477, 21.112], [0.708, 4.154, 19.126], [1.236, 5.96, 23.344], [7.517, 9.351, 19.333], [6.205, 5.963, 21.278], [6.486, 5.954, 23.349], [7.6, 7.706, 23.062], [5.071, 4.205, 22.867], [10.323, 0.706, 22.865], [0.964, 9.441, 21.272], [10.368, 5.959, 24.818], [2.247, 6.085, 19.424], [8.93, 2.487, 20.969], [7.317, 2.43, 17.304], [2.349, 7.71, 23.056], [2.351, 0.709, 23.059], [3.694, 2.39, 20.945], [6.485, 2.452, 23.35], [7.457, 2.499, 19.428], [1.233, 9.46, 23.345], [8.919, 5.95, 21.113], [4.827, 0.696, 20.718], [10.364, 9.46, 24.82], [1.236, 2.458, 23.347], [2.674, 2.459, 24.876], [6.069, 4.315, 19.24], [8.659, 7.551, 19.146], [0.919, 7.82, 19.226], [6.045, 0.748, 19.109], [5.11, 9.455, 24.818], [9.073, 4.203, 24.448], [5.116, 2.455, 24.824], [5.118, 5.959, 24.824], [7.921, 9.455, 24.883], [2.35, 4.208, 23.061], [3.722, 6.015, 20.917], [10.0, 4.202, 20.757], [10.322, 4.204, 22.862], [2.205, 9.454, 19.706], [7.412, 9.53, 17.343], [5.18, 0.912, 12.729], [6.036, 0.568, 16.889], [2.167, 4.295, 12.813], [1.853, 2.795, 17.387], [0.578, 0.24, 8.666], [8.643, 6.705, 15.716], [1.085, 7.109, 12.565], [4.63, 4.27, 16.446], [1.88, 5.58, 17.417], [1.578, 0.026, 16.274], [9.084, 2.444, 15.951], [6.169, 7.593, 19.235]]}, "structure_after_r2SCAN": {"cell_angstrom": [10.5, 10.5, 30.0], "elements": "Si Si O O O O Si Si O Si Si Si O O Si O O O O O Si Si Si O Si Si O O Si Si O Si O O O O O Si Si O O O O O O O O O O O Si O Si O O O Si O O O Si O O O O O O O O Si Si O O O O O Hf Hf Hf O O O Hf O O O O O Hf O Hf O Hf O O O O Hf O O Hf O Hf Hf Hf O O Hf Hf O Hf O O O O O Hf O O O O O Hf Hf Hf O Hf O Hf O O O O O O Hf O O O O O Hf O Hf O Cs Pb O O Cs Cs Cs Cs O Cs Pb O", "tags": "1110111010001000001010101001111100010000111001100100101001011110011001011121111112121222212121211222122211121122221211122121211222111122222211211111111111111", "positions_angstrom": [[1.624, 0.022, 12.273], [7.795, 1.304, 9.079], [1.999, 5.711, 9.454], [2.651, 1.291, 7.113], [2.012, 9.771, 13.568], [8.962, 7.336, 12.347], [5.187, 6.728, 11.263], [8.625, 1.405, 6.004], [8.151, 3.83, 14.15], [2.862, 2.906, 7.044], [1.826, 6.92, 8.396], [10.411, 3.842, 5.954], [4.117, 6.086, 12.302], [6.499, 3.457, 7.277], [7.624, 4.631, 7.321], [4.256, 3.054, 6.122], [7.015, 5.874, 6.497], [8.949, 10.359, 5.581], [6.251, 7.645, 12.06], [7.37, 8.236, 5.455], [8.97, 0.425, 11.741], [3.783, 0.12, 7.151], [2.534, 4.227, 9.833], [3.461, 9.398, 6.12], [7.805, 8.09, 11.658], [7.291, 8.768, 8.662], [8.755, 1.414, 7.647], [8.453, 1.623, 12.687], [1.262, 3.148, 12.077], [7.1, 4.262, 10.174], [7.889, 9.744, 11.915], [3.82, 4.45, 12.446], [2.096, 7.242, 5.25], [6.136, 8.044, 7.772], [7.091, 1.838, 5.518], [10.187, 5.122, 16.181], [9.135, 4.276, 6.867], [0.604, 6.722, 5.738], [6.324, 7.329, 6.308], [3.176, 3.6, 8.502], [1.866, 1.662, 12.336], [0.019, 10.435, 11.822], [6.91, 2.597, 9.604], [7.843, 4.937, 8.885], [9.776, 2.42, 5.372], [7.661, 8.005, 9.994], [1.812, 8.279, 9.274], [1.421, 3.504, 6.537], [3.222, 7.095, 7.573], [10.282, 3.388, 12.589], [3.409, 7.758, 6.095], [8.639, 8.682, 7.702], [8.662, 3.278, 12.784], [4.869, 7.239, 5.586], [4.298, 7.856, 10.324], [10.0, 7.893, 5.473], [8.78, 8.806, 6.054], [2.609, 10.006, 10.975], [7.026, 10.352, 8.909], [7.987, 3.997, 11.468], [0.998, 5.106, 17.122], [5.962, 5.443, 10.497], [1.287, 3.379, 10.434], [5.224, 0.85, 6.926], [3.758, 9.966, 8.612], [4.759, 3.618, 13.346], [3.762, 4.04, 10.838], [0.204, 5.249, 5.117], [0.657, 6.54, 7.355], [3.21, 8.987, 9.862], [5.748, 2.313, 6.405], [8.905, 1.04, 10.213], [3.213, 5.091, 18.959], [6.125, 3.322, 20.819], [7.843, 3.347, 24.541], [0.827, 1.508, 18.897], [7.373, 6.83, 19.401], [4.66, 5.096, 20.415], [4.762, 8.628, 20.382], [3.343, 8.708, 18.803], [3.601, 10.364, 20.742], [2.594, 6.852, 24.534], [9.99, 8.573, 20.383], [10.285, 3.35, 24.483], [3.312, 1.52, 18.766], [7.845, 6.846, 24.536], [2.587, 10.351, 24.538], [10.239, 8.603, 22.527], [8.99, 8.599, 24.113], [8.518, 5.166, 18.891], [6.403, 10.347, 23.013], [0.893, 3.389, 20.788], [8.991, 1.596, 24.115], [0.904, 6.821, 20.755], [7.516, 5.094, 22.724], [8.523, 1.643, 18.91], [8.903, 10.296, 20.534], [3.737, 1.598, 24.114], [4.989, 1.597, 22.529], [7.518, 1.595, 22.727], [2.154, 3.261, 19.15], [4.99, 8.596, 22.526], [3.737, 8.6, 24.11], [3.74, 5.099, 24.115], [9.935, 1.601, 20.383], [6.153, 10.361, 20.765], [0.665, 5.074, 18.761], [1.154, 6.852, 23.007], [7.452, 10.261, 19.036], [6.109, 6.857, 20.937], [6.403, 6.846, 23.012], [7.517, 8.598, 22.725], [4.989, 5.098, 22.53], [10.241, 1.598, 22.528], [0.88, 10.341, 20.916], [10.286, 6.851, 24.48], [2.185, 6.983, 19.094], [8.861, 3.383, 20.653], [7.243, 3.323, 17.04], [2.267, 8.603, 22.719], [2.268, 1.602, 22.722], [3.609, 3.276, 20.608], [6.402, 3.344, 23.014], [7.392, 3.397, 19.165], [1.151, 10.352, 23.008], [8.845, 6.845, 20.79], [4.745, 1.583, 20.399], [10.281, 10.352, 24.483], [1.154, 3.351, 23.01], [2.592, 3.351, 24.539], [6.012, 5.2, 18.926], [8.601, 8.444, 18.807], [0.861, 8.705, 18.892], [6.003, 1.621, 18.806], [5.028, 10.347, 24.481], [8.99, 5.096, 24.111], [5.034, 3.347, 24.487], [5.036, 6.851, 24.486], [7.839, 10.348, 24.546], [2.268, 5.1, 22.724], [3.632, 6.917, 20.575], [9.948, 5.1, 20.422], [10.24, 5.097, 22.525], [2.138, 10.347, 19.369], [7.335, 10.416, 17.004], [5.234, 0.89, 12.814], [5.977, 1.503, 16.606], [2.196, 4.271, 12.796], [1.847, 3.705, 17.038], [0.614, 0.32, 8.783], [8.475, 7.915, 15.928], [0.964, 6.907, 13.779], [4.677, 5.122, 16.247], [1.858, 6.484, 17.024], [1.962, 1.052, 15.923], [9.178, 3.118, 16.03], [6.116, 8.477, 18.895]]}, "run_times": ["melt and quench of 2 cells with the learned potential PET-MAD, 64 runs (157 atoms): 2,016 to 4,639 s each on 4 vCPUs (AMD EPYC, Intel Xeon).", "r²SCAN relaxation, 127 runs (157 atoms): 111 to 1,214 s each on 16 vCPUs (AMD EPYC, Intel Xeon).", "HSE06 single point, 4 runs (157 atoms): 427 to 659 s each on 16 vCPUs (AMD EPYC)."]}